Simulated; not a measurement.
{"formula": "LiCa3OsO6", "space_group": "R-3c", "property": "refractive index and optical absorption", "method": {"name": "r²SCAN by independent particles, moved to HSE06's gap, without excitons, local fields, phonons or spin–orbit coupling", "program": "dft", "known_error": "We have no test on magnets, and in our tests on 54 other crystals with direct gaps over 1.2 eV, it missed the refractive index measured below the gap by 3% on average."}, "notes": ["In a magnet one shift for all transitions is crude, and those within an ion's own shell, which colour many such crystals, are missing. If p, d or f levels of Os form a band edge, spin–orbit coupling mixes them, which can brighten a weak or forbidden transition, though not one that parity forbids.", "Spin–orbit coupling, which is left out, may change the gap and this spectrum.", "The onsets share the error of HSE06's gap. In our one test on a magnet of a 4d or 5d metal HSE06's gap was about 2 eV wider than the measured one, and in 44 magnetic insulators of 3d metals it missed by 0.7 eV on average.", "Coordinates of k are in the reciprocal axes of the conventional cell.", "The remaining notes are on the crystal's structure and ground state.", "With spin–orbit coupling a gap in r²SCAN is usually too narrow, so it needn't be nearer the real one than the gap without.", "The magnetic orders were compared without spin–orbit coupling, which is strong on Os, and can change which is lowest.", "r²SCAN can choose the wrong magnetic order, or give one to a crystal that really has none."], "caution": "The crystal's structure or ground state is in some doubt; see the notes after the results.", "structure": {"cell": {"a": 9.254, "c": 10.747}, "sites": [["Li", "6a", 0, 0, 0.25], ["Ca", "18e", 0.3542, 0, 0.25], ["Os", "6b", 0, 0, 0], ["O", "36f", 0.0288, 0.1847, 0.3936]], "relaxed_in": "r²SCAN", "starting_structure": "a measured one from the Crystallography Open Database"}, "values": {"refractive_index_at_long_wavelengths": 2.11, "electronic_permittivity": 4.44, "refractive_index_at_589_nm": 2.24, "refractive_index_at_589_nm_by_polarisation": {"across c": 2.22, "along c": 2.29}, "birefringence_at_long_wavelengths": 0.039, "birefringence_at_589_nm": 0.076, "abbe_number": null, "onset_of_direct_absorption_at_1_per_μm_eV": 2.71, "onset_above_band_gap_eV": 0.0, "onset_of_direct_absorption_at_10_per_μm_eV": 2.84, "direct_absorption_at_589_nm_per_μm": 0, "efficiency_of_an_ideal_solar_cell_0.5_μm_thick_by_direct_absorption_percent": 6.9}, "ground_state": {"method": "r²SCAN", "program": "dft", "energy_above_hull_meV_per_atom": 0, "magnetic_order": "antiferromagnetic"}, "notes_on_the_results": {"notes": ["Every transition is moved up by 1.24 eV, which makes the least direct gap 2.71 eV, as in HSE06. That is also its band gap.", "The transition across r²SCAN's least direct gap, at the zone-boundary point k = (0.5, 0, 0.5), is weak: its Kane energy 2|p|²/m is 0.15 eV, as a mean over polarisations (0.19 across c and 0.05 along c). No transition at that point up to 3.0 eV higher has a mean Kane energy of 1 eV.", "The polarisations' onsets lie close together: their spread, from where one reaches 1 per μm to where all do, is 0.03 eV.", "Up to 10 eV, the mean ε₂, smoothed, has peaks of 4.8 at 3.0 eV and 4.4 at 5.1 eV.", "The mean index rises by 0.2078 from 656 to 486 nm, for an Abbe number of 6.0, which doesn't count, since the crystal absorbs at or near those wavelengths.", "Sunlight (AM1.5G) offers 3.9 mA/cm² above the band gap of 2.71 eV, of which a film 500 nm thick on a mirror, with no reflection at its front, absorbs 3.1. With only the radiative loss of a perfect absorber with that gap, a film's efficiency would be 6.9%.", "The remaining notes are on the crystal's structure and ground state.", "Without a U, the gap in r²SCAN of a compound with moments on an open d shell can be several times too narrow."]}, "run_times": {"this_property": ["HSE06 single point (22 atoms, 32 k-points, spin-polarised): 58 s on 16 vCPUs (AMD EPYC).", "r²SCAN single point with independent-particle optics, 2 runs (22 atoms, 175 k-points, spin-polarised): 41 s (1 k-point for the optics, 68 empty bands) and 3.3 min (101 empty bands) on 16 vCPUs.", "Together these used 80 vCPU-minutes."]}}